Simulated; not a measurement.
{"formula": "CsMoH2Cl8", "space_group": "P-1", "property": "magnetic ordering temperature, exchange couplings and magnons", "method": {"name": "r²SCAN+U+rVV10 (U = 2.7 eV on Mo) fit to collinear orders' energies, with a classical Monte Carlo", "program": "The DFT code and UppASD 6.0.2", "known_error": "On oxides and fluorides with a U it was mostly too low, and came within a quarter of the measured ordering temperature for 7 of 9 in our first test but only 1 of 11 in a second, where it gave 0.1 to 2 times the measured one, and it was far too high for a ferromagnetic iodide."}, "notes": ["The couplings are from the energies of collinear orders, with the relaxed crystal held. 14 runs were made, in cells of up to 24 atoms. The k-meshes have 18 to 20 points.", "The magnons are from linear spin-wave theory without anisotropy.", "The Curie–Weiss temperature is much rougher than an ordering temperature, and can have the wrong sign where couplings compete.", "A coupling's neighbours are the number of such pairs that an atom of its first site has, on average.", "With the same couplings, quantum spins S would have mean-field and Curie–Weiss temperatures (S + 1)/S times as large as these classical ones.", "With a U the couplings and magnons may still be too strong. Classical spins order too low, which can hide that in the temperature.", "The remaining notes are on the crystal's structure and ground state.", "r²SCAN+U+rVV10 can choose the wrong magnetic order, or give one to a crystal that really has none."], "caution": "The crystal's structure or ground state is in some doubt; see the notes after the results.", "structure": {"cell": {"a": 6.182, "b": 6.283, "c": 8.813, "alpha": 60.97, "beta": 91.52, "gamma": 81.65}, "sites": [["Cs", "1a", 0, 0, 0], ["Mo", "1b", 0, 0, 0.5], ["H", "2i", 0.3824, 0.4594, 0.7209], ["Cl", "2i", 0.2116, 0.69, 0.4574], ["Cl", "2i", 0.105, 0.3055, 0.2417], ["Cl", "2i", 0.3057, 0.0092, 0.6529], ["Cl", "2i", 0.4475, 0.3341, 0.8882]], "relaxed_in": "r²SCAN+U+rVV10 (U = 2.7 eV on Mo)", "starting_structure": "a calculated one from the Alexandria database"}, "values": {"neel_temperature_K": 2.3, "mean_field_temperature_K": 4.2, "curie_weiss_temperature_K": 0.3, "model_keeps_the_order": true, "magnon_bandwidth_meV": 3.4, "fastest_magnon_speed_km_per_s": 1.1, "slowest_magnon_speed_km_per_s": 0.22, "mean_spins_with_what_they_induce_μB": {"Mo": 1.0}, "chief_couplings": [{"pair": "Mo–Mo", "distance_Å": 6.18, "neighbours": 2, "spins": "parallel", "J_meV": 0.29}, {"pair": "Mo–Mo", "distance_Å": 6.28, "neighbours": 2, "spins": "opposed", "J_meV": -0.27}, {"pair": "Mo–Mo", "distance_Å": 7.96, "neighbours": 2, "spins": "opposed", "J_meV": -0.03}, {"pair": "Mo–Mo", "distance_Å": 8.15, "neighbours": 2, "spins": "opposed", "J_meV": 0.02}, {"pair": "Mo–Mo", "distance_Å": 9.35, "neighbours": 2, "spins": "opposed", "J_meV": 0.02}]}, "ground_state": {"method": "r²SCAN+U+rVV10", "program": "dft", "energy_above_hull_meV_per_atom": 7, "magnetic_order": "antiferromagnetic"}, "notes_on_the_results": {"notes": ["They are fitted to E = −Σ J e·e over pairs of unit vectors, so a positive J favours parallel spins. There are 6 couplings, out to 9.4 Å, which take in those of longer bonds. Of the couplings, 1 is too small to tell from none, and taken as none. The fit misses the energies by 0.00 meV per spin, where those energies span 1.2 meV per spin.", "All of one atom's couplings add up to: Mo +1.10 meV. In such a sum each counts as positive where it favours this order. In the model, parallel spins lie 0.51 meV per spin above this order, with the structure held.", "In the model this order is stable against every small turn, so no spiral, canting or other order lies lower.", "The remaining notes are on the crystal's structure and ground state.", "The crystal's relaxation moved far from the starting structure.", "The crystal's strongest bonds, judged by their lengths, formed layers before its relaxation, and now form a three-dimensional network.", "The gap in r²SCAN+U+rVV10 may be too narrow, but a U on Mo or W can also open a gap in a crystal that is really a metal."]}, "run_times": {"this_property": ["r²SCAN+U+rVV10 single point, 14 runs (24 atoms, spin-polarised): from 10 s (18 k-points) to 26 s (20 k-points) on 16 vCPUs (Intel Xeon), summing to 3.5 min.", "UppASD, classical Heisenberg Monte Carlo temperature scan with the model's ground state and spin waves (2 spins and 10 couplings per cell, supercells of some thousands of spins): 23 s on 16 vCPUs (AMD EPYC).", "Together these used 63 vCPU-minutes."]}}